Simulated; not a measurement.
{"series": "Rh(CH2CHCHCH2)(Cp)* + O* → Rh(cyclo[CCHCHCHCH])(CH2CHCHCH2)* + OH* (Cp is cyclopentadienyl, C5H5), on the clean faces of conductors", "what_changes": "the face", "about": "These values are gathered from the members' own records, and the series may have further members that aren't given here. A pair of members is compared in the methods that have both. The methods disagree on it if two put it in opposite orders, each by more than any stated margin, and it's otherwise too close to tell if one is within that margin. Signs are counted likewise. A percentage is null where the mean size is within the margin. Agreement between methods doesn't show that they're right.", "quantities": [{"quantity": "the reaction's energy, in eV", "methods_and_checks": ["Plane-wave PAW DFT. rev-vdW-DF2 made the structures and vibrations, from starts that learned potentials proposed, and r²SCAN+rVV10, optB88-vdW and RPBE are single points on those structures. optB88-vdW is close kin to rev-vdW-DF2, so their agreement shows little, and RPBE has no dispersion, so it binds large fragments too weakly. A star marks what is adsorbed. Each fragment is alone in its cell on a clean face, where a film that grows is crowded and rough. Energies are electronic, with no zero-point energy unless they say so. Against 9 binding energies of H, O and small molecules on Ru, Rh and Ir, derived from measurements, the mean absolute error was 0.33 eV (29% of the mean size) in rev-vdW-DF2, 0.49 (43%) in r²SCAN+rVV10, 0.33 (29%) in optB88-vdW and 0.29 (25%) in RPBE. In rev-vdW-DF2, all of them were too strong. RPBE's error is mostly that of NH₃ and two alkanes, which it binds too weakly or not at all. In rev-vdW-DF2, 7 differences between them of over 0.2 eV (0.61 on average) were 25% off, and 100% had the right sign. So rev-vdW-DF2 missed our pass mark (0.2 eV and 25%, with differences under 50% off and 85% right in sign). Trends between faces are barely tested. No measured case had a halogen, a precursor or a large ligand, or was on Mo or a compound. In all 26 whole reactions that were checked against tabulated enthalpies (of metal halides, carbonyls and RuO₄), all four methods put the way from the gaseous precursor to the film too far uphill, by a mean 1.6 to 1.9 eV a molecule (47% to 57% of the mean size). Their spread doesn't show this error, and how it's shared among the steps is unknown."], "members": [{"member": "Rh(100)", "note": "Rh(CH2CHCHCH2)(Cp)* has a ring that lies on the slab, and holds its Rh by only one carbon, so it's well on the way to splitting. Rh(cyclo[CCHCHCHCH])(CH2CHCHCH2)* has a ring that lies on the slab, and holds its Rh by only one carbon, so it's well on the way to splitting.", "rev-vdW-DF2": -0.68, "r²SCAN+rVV10": -0.65, "optB88-vdW": -0.76, "RPBE": -0.97}, {"member": "Rh(111)", "note": "Rh(CH2CHCHCH2)(Cp)* has a ring that lies on the slab, and holds its Rh by only one carbon, so it's well on the way to splitting. Rh(cyclo[CCHCHCHCH])(CH2CHCHCH2)* has a ring that lies on the slab, and holds its Rh by only one carbon, so it's well on the way to splitting.", "rev-vdW-DF2": -0.57, "r²SCAN+rVV10": -0.74, "optB88-vdW": -0.51, "RPBE": -0.3}, {"member": "Rh(211)", "note": "Rh(cyclo[CCHCHCHCH])(CH2CHCHCH2)* has a ring that lies on the slab, and holds its Rh by only one carbon, so it's well on the way to splitting.", "rev-vdW-DF2": -1.1, "r²SCAN+rVV10": -1.2, "optB88-vdW": -1.0, "RPBE": -1.16}], "agreement": {"margin": 0.05, "all methods but RPBE": {"on_each_member's_sign": {"agree": 3, "disagree": 0}, "on_each_pair's_order": {"agree": 2, "disagree": 1}}, "all methods": {"on_each_member's_sign": {"agree": 3, "disagree": 0}, "on_each_pair's_order": {"agree": 2, "disagree": 1}}, "r²SCAN+rVV10 against rev-vdW-DF2": {"on_each_member's_sign": {"agree": 3, "disagree": 0}, "on_each_pair's_order": {"agree": 2, "disagree": 1}, "mean_difference": -0.08, "mean_absolute_difference_as_percent_of_the_mean_size": 12.8, "mean_absolute_difference_in_changes_between_members_as_percent_of_their_mean_size": 37.7}, "optB88-vdW against rev-vdW-DF2": {"on_each_member's_sign": {"agree": 3, "disagree": 0}, "on_each_pair's_order": {"agree": 3, "disagree": 0}, "mean_difference": 0.0267, "mean_absolute_difference_as_percent_of_the_mean_size": 10.2, "mean_absolute_difference_in_changes_between_members_as_percent_of_their_mean_size": 34.0}, "RPBE against rev-vdW-DF2": {"on_each_member's_sign": {"agree": 3, "disagree": 0}, "on_each_pair's_order": {"agree": 3, "disagree": 0}, "mean_difference": -0.0267, "mean_absolute_difference_as_percent_of_the_mean_size": 26.4, "mean_absolute_difference_in_changes_between_members_as_percent_of_their_mean_size": 105.7}}}, {"quantity": "the barrier, as the rise from the reactants to the highest of them, the top and the products, in eV", "methods_and_checks": ["Plane-wave PAW DFT. rev-vdW-DF2 made the structures and vibrations, from starts that learned potentials proposed, and r²SCAN+rVV10, optB88-vdW and RPBE are single points on those structures. optB88-vdW is close kin to rev-vdW-DF2, so their agreement shows little, and RPBE has no dispersion, so it binds large fragments too weakly. A star marks what is adsorbed. Each fragment is alone in its cell on a clean face, where a film that grows is crowded and rough. Energies are electronic, with no zero-point energy unless they say so. Against 15 barriers of small molecules on Ru, Rh, Ir and NiAl, derived from measurements (three are those of functionals that match molecular beams, one of them RPBE), the mean absolute error was 0.41 eV (46% of the mean size) in rev-vdW-DF2, 0.50 (55%) in r²SCAN+rVV10, 0.35 (39%) in optB88-vdW and 0.16 (18%) in RPBE. On average rev-vdW-DF2 put the 7 from the gas 0.56 eV (77%) too low, the 5 splittings on the surface 0.29 eV (31%) too low and the 3 recombinations 0.28 eV (22%) too high. In rev-vdW-DF2, 29 differences between them of over 0.2 eV (0.87 on average) were 58% off, and 86% had the right sign. So rev-vdW-DF2 missed our pass mark (0.2 eV and 25%, with differences under 50% off and 85% right in sign). RPBE met it. Trends between faces are barely tested. No measured case had a halogen, a precursor or a large ligand, or was on Mo or a silicide. In all 26 whole reactions that were checked against tabulated enthalpies (of metal halides, carbonyls and RuO₄), all four methods put the way from the gaseous precursor to the film too far uphill, by a mean 1.6 to 1.9 eV a molecule (47% to 57% of the mean size). Their spread doesn't show this error, and how it's shared among the steps is unknown."], "members": [{"member": "Rh(100)", "note": "Rh(CH2CHCHCH2)(Cp)* has a ring that lies on the slab, and holds its Rh by only one carbon, so it's well on the way to splitting. Rh(cyclo[CCHCHCHCH])(CH2CHCHCH2)* has a ring that lies on the slab, and holds its Rh by only one carbon, so it's well on the way to splitting. ", "r²SCAN+rVV10": 1.76, "optB88-vdW": 1.71, "RPBE": 1.58}, {"member": "Rh(111)", "note": "Rh(CH2CHCHCH2)(Cp)* has a ring that lies on the slab, and holds its Rh by only one carbon, so it's well on the way to splitting. Rh(cyclo[CCHCHCHCH])(CH2CHCHCH2)* has a ring that lies on the slab, and holds its Rh by only one carbon, so it's well on the way to splitting.", "rev-vdW-DF2": 1.28, "r²SCAN+rVV10": 1.39, "optB88-vdW": 1.28, "RPBE": 1.4}, {"member": "Rh(211)", "note": "Rh(cyclo[CCHCHCHCH])(CH2CHCHCH2)* has a ring that lies on the slab, and holds its Rh by only one carbon, so it's well on the way to splitting.", "rev-vdW-DF2": 1.64, "r²SCAN+rVV10": 1.67, "optB88-vdW": 1.67, "RPBE": 1.72}]}]}